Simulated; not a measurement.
{"formula": "TiNbMn", "space_group": "Imma", "property": "optical response and colour of a metal", "method": {"name": "r²SCAN", "program": "dft", "known_error": "In our tests on 21 metals, its reflectance near 633 nm missed the measured one by 4 percentage points in the median, but by 19 to 28 in copper, TiN and AuAl₂, and in an earlier test by 38 in VN."}, "notes": ["The spectrum is that of independent particles, without local fields or spin–orbit coupling. The free electrons' damping isn't calculated, but taken as 0.1 eV. The transitions between bands are smeared by 0.1 eV, and their lifetimes, which would smooth peaks and dips, are left out.", "A reflectance is a flat surface's at normal incidence, and the colour is that of its mirror reflection in daylight. They and ε are means over polarisations. The film is free-standing and has that mean ε, and the sunlight is AM1.5G. The sphere is far smaller than the wavelength, and a value for a range is a mean over photon energy. The dip is the lowest clear local minimum from 390 to 750 nm, and its place is only rough.", "These are the figures of the magnetic order that is given, and can change much with that order. The plasma energy and colour can be far off if the moments are false.", "The lowest plasmon is taken as the first energy at which ε₁ rises through zero with an ε₂ under 2, or under 5 if that zero is sharp. The strongest peak of energy loss can lie far higher. Over 8 eV ε₁ often grazes zero, so the plasmon can be many eV wide, and another zero could have counted. Its energy hasn't been tested against measurement.", "The remaining notes are on the crystal's structure and ground state.", "r²SCAN can give a metal moments that are too large, or that the real one lacks, and can choose the wrong order."], "values": {"unscreened_plasma_energy_of_free_electrons_eV": 3.59, "least_unscreened_plasma_energy_over_polarisations_eV": 3.03, "polarisation_of_plasmon_and_onset": "along b", "lowest_plasmon_eV": 18.04, "interband_onset_eV": null, "reflectance_percent": {"450 nm": 54, "550 nm": 61, "633 nm": 62, "650 nm": 62}, "permittivity_at_633_nm": {"ε1": -1.3, "ε2": 33}, "dip_in_reflectance": {"wavelength_nm": 440, "reflectance_percent": 53}, "interband_ε2": {"0.5 eV": 50, "0.75 eV": 52, "1 eV": 42, "1.25 eV": 41, "1.5 eV": 40, "2 eV": 32, "3 eV": 21, "5 eV": 10}, "plasmonic_quality_−ε1/ε2_at_633_nm": 0.04, "colour_CIELAB": {"L*": 82, "a*": 0, "b*": 6, "C*": 6}, "sunlight_absorbed_by_an_opaque_piece_percent": 39, "daylight_through_a_10_nm_film_percent": 16, "width_of_hyperbolic_range_eV": 0.0, "absorption_of_a_small_sphere_in_water_um2_per_um3": {"400 to 700 nm": 11, "700 to 1350 nm": 3.2}, "mean_interband_ε2_from_800_to_2500_nm": 45}, "structure": {"cell": {"a": 5.242, "b": 5.272, "c": 7.059}, "sites": [["Ti", "4e", 0, 0.25, 0.6189], ["Nb", "4a", 0, 0, 0], ["Mn", "4c", 0.25, 0.25, 0.25]], "relaxed_in": "r²SCAN", "starting_structure": "a guess, made by putting other elements into a known structure and scaling its cell"}, "ground_state": {"method": "r²SCAN", "program": "dft", "energy_above_hull_meV_per_atom": 141, "magnetic_order": "ferrimagnetic"}, "notes_on_the_results": {"notes": ["The free electrons' plasma energy is 3.59 eV (3.2 along a, 4.4 along b and 3.0 along c). The plasmon is given for light polarised along b, where the crystal conducts best. That polarisation's ε₁ first rises through zero at 0.94 eV, but with an ε₂ of 46 that is too damped to count as a plasmon. The lowest zero that is sharp, or has little loss, is the plasmon at 18.04 eV.", "For light polarised along b, the ε₂ of the transitions between bands is already over 1 at 0.3 eV, the lowest energy that is looked at, so no onset is given. A clear window, in which it stays under 1 just above the plasmon, is looked for only where the plasmon lies under 5 eV.", "At 633 nm, depending on the polarisation, it reflects 60% along a, 63% along b and 62% along c, a contrast of 3 points.", "The absorption of a small sphere of it in water has no strong, clear peak between 0.5 and 5 eV, but rises to 47 μm² per μm³ by 5 eV. The sphere's plasmon needs ε₁ near −3.5 and a small ε₂.", "From 2.48 eV to 3.21 eV, ε₁ is negative for one polarisation and positive for another, and that is the widest of several such stretches. But to count as hyperbolic it has to be larger in size than ε₂ in both, and no such range is 0.05 eV wide. Within that stretch it comes nearest at 3.00 eV, where ε is 0.49 + 22i along a, −2.3 + 21i along b and 2.0 + 20i along c."]}, "run_times": {"this_property": ["r²SCAN single point with independent-particle optics (6 atoms, 10×10×10 k-mesh, 103 bands, k·p interpolation between the k-points, spin-polarised): 46 s on 16 vCPUs (AMD EPYC)."]}}